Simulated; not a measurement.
{"formula": "BaCd2SbP", "space_group": "P3m1", "property": "electric field gradients and quadrupole couplings", "method": {"name": "r²SCAN+rVV10", "program": "dft", "known_error": "In our tests on 74 crystals, 83 quadrupole couplings of various elements lay typically 10% from the measured ones, and within 25% four times in five, though small ones can be far off."}, "notes": ["The gradients are for atoms at rest. Vzz is the tensor's principal value of largest size. A coupling is the size of eQVzz/h, for the isotope's tabulated quadrupole moment Q (Stone, IAEA, INDC(NDS)-0833, 2021). A site's number counts its element's sites in the structure's order.", "Spin–orbit coupling is left out, which can move the gradients at and beside Sb. In our tests it moved some heavy elements' by next to nothing, and Bi's in Bi₂Se₃ by over half."], "caution": "The crystal's structure or ground state is in some doubt; see the notes after the results.", "values": {"sites": {"Ba": {"Vzz_1e21_V_per_m2": -0.5, "asymmetry": 0.0, "isotope": "137Ba", "quadrupole_coupling_size_MHz": 2.85, "highest_NQR_line_MHz": 1.43}, "Cd1": {"Vzz_1e21_V_per_m2": 0.15, "asymmetry": 0.0}, "Cd2": {"Vzz_1e21_V_per_m2": 1.58, "asymmetry": 0.0}, "Sb": {"Vzz_1e21_V_per_m2": 2.17, "asymmetry": 0.0, "Vzz_axis": "along c (towards a neighbouring Cd)", "isotope": "121Sb", "quadrupole_coupling_size_MHz": 28.5, "highest_NQR_line_MHz": 8.54}, "P": {"Vzz_1e21_V_per_m2": -2.28, "asymmetry": 0.0}}}, "structure": {"cell": {"a": 4.601, "c": 7.83}, "sites": [["Ba", "1a", 0, 0, 0], ["Cd", "1b", "1/3", "2/3", 0.3403], ["Cd", "1c", "2/3", "1/3", 0.5935], ["Sb", "1b", "1/3", "2/3", 0.7167], ["P", "1c", "2/3", "1/3", 0.2437]], "relaxed_in": "r²SCAN+rVV10", "starting_structure": "a calculated one from the Open Quantum Materials Database"}, "ground_state": {"method": "r²SCAN+rVV10", "program": "dft", "energy_above_hull_meV_per_atom": 35, "magnetic_order": "none"}, "notes_on_the_results": {"notes": ["By Löwdin's projections, Sb's p orbital along the axis of Vzz holds 1.47 electrons, and the two across it 1.48 each on average. These counts move charge from anions to cations, so they compare only between sites with like neighbours, and to about 0.03 electron. In our tests an imbalance of under 0.2 electron followed the gradient poorly.", "At Ba, Cd1, Cd2 and P, a coarser mesh of k-points may change the gradient by up to a quarter, or by 0.04 × 10²¹ V/m² where it is small.", "The remaining notes are on the crystal's structure and ground state.", "The ground state's bands, in r²SCAN+rVV10, touch or overlap only slightly, and that functional can close a real gap."]}, "run_times": {"this_property": ["r²SCAN+rVV10 single point with electric field gradients, 2 runs (5 atoms): 8 s (1,536 k-points) and 13 s (3,564 k-points) on 16 vCPUs (Intel Xeon).", "r²SCAN+rVV10 single point (5 atoms, 847 k-points): 15 s on 4 vCPUs (AMD EPYC).", "Together these used 6.6 vCPU-minutes."]}}